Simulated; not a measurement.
{"formula": "Ba2IBrF2", "space_group": "P4mm", "property": "refractive index and optical absorption", "method": {"name": "r²SCAN+rVV10 by independent particles, moved to HSE06's gap, without excitons, local fields, phonons or spin–orbit coupling", "program": "dft", "known_error": "In our tests on 54 crystals with direct gaps over 1.2 eV, it missed the refractive index measured below the gap by 3% on average, while Abbe numbers were about a quarter too high, and absorption near the edge was often only half the measured."}, "notes": ["If p, d or f levels of I form a band edge, spin–orbit coupling mixes them, which can brighten a weak or forbidden transition, though not one that parity forbids, and can shrink the spread between polarisations.", "The onsets rest on HSE06's gap, which is too narrow in such halides, and leave out excitons, which lower a real edge and so take back part of that error. In our tests on five, that gap lay from 1.5 eV under the measured edge of absorption to 0.3 above it.", "The remaining notes are on the crystal's structure and ground state.", "The gap of a halide in r²SCAN+rVV10 is typically 25 to 35% too narrow, by our tests.", "With spin–orbit coupling a gap in r²SCAN+rVV10 is usually too narrow, so it needn't be nearer the real one than the gap without."], "caution": "Some of these results are doubtful; see the notes after them.", "structure": {"cell": {"a": 4.556, "c": 7.802}, "sites": [["Ba", "1a", 0, 0, 0], ["Ba", "1b", 0.5, 0.5, 0.3538], ["I", "1a", 0, 0, 0.5435], ["Br", "1b", 0.5, 0.5, 0.8537], ["F", "2c", 0.5, 0, 0.1819]], "relaxed_in": "r²SCAN+rVV10", "starting_structure": "a calculated one from the Materials Project"}, "values": {"refractive_index_at_long_wavelengths": 1.83, "electronic_permittivity": 3.36, "refractive_index_at_589_nm": 1.87, "refractive_index_at_589_nm_by_polarisation": {"across c": 1.87, "along c": 1.85}, "birefringence_at_long_wavelengths": 0.02, "birefringence_at_589_nm": 0.021, "abbe_number": 36, "onset_of_direct_absorption_at_1_per_μm_eV": 5.69, "onset_above_band_gap_eV": 0.26, "onset_of_direct_absorption_at_10_per_μm_eV": 6.58, "direct_absorption_at_589_nm_per_μm": 0, "efficiency_of_an_ideal_solar_cell_0.5_μm_thick_by_direct_absorption_percent": 0.0}, "ground_state": {"method": "r²SCAN+rVV10", "program": "dft", "energy_above_hull_meV_per_atom": 9, "magnetic_order": "none"}, "notes_on_the_results": {"notes": ["Every transition is moved up by 0.64 eV, which makes the least direct gap 5.43 eV, as in HSE06. That is also its band gap.", "The transition across r²SCAN+rVV10's least direct gap, at Γ, is weak: its Kane energy 2|p|²/m is 0.72 eV, as a mean over polarisations (1.1 across c and 0.00 along c). That is summed over the 2 transitions within about 0.03 eV of the lowest. The first transition at that point whose mean Kane energy is 1 eV or more lies 0.83 eV higher.", "Some polarisation reaches 1 per μm at 5.59 eV, and at 6.54 eV all of them do, a spread of 0.96 eV. By axis, it is first reached at 5.59 eV across c and 6.54 eV along c.", "Up to 12 eV, the mean ε₂, smoothed by 0.1 eV, has peaks of 7.3 at 7.7 eV and 3.8 at 10.5 eV.", "Spin–orbit coupling, which is left out, narrows the least direct gap by 0.33 eV, and may move the onsets by as much."]}, "run_times": {"this_property": ["HSE06 single point with band energies (6 atoms, 32 k-points, bands at 1 k-point): 8 s on 16 vCPUs (AMD EPYC).", "r²SCAN+rVV10 single point with independent-particle optics (6 atoms, 100 k-points, 50-point k-mesh for the optics, 69 bands, k·p interpolation between the k-points): 39 s on 4 vCPUs (Intel Xeon).", "r²SCAN+rVV10 single point with independent-particle optics (6 atoms, 100 k-points, 1 k-point for the optics, 27 empty bands): 18 s on 4 vCPUs (Intel Xeon).", "Together these used 5.9 vCPU-minutes."]}}